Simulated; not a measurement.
{"formula": "Sr2GeF8", "space_group": "C2/m", "property": "lattice thermal conductivity", "of": {"temperature_K": 600}, "method": {"name": "the phonons' Boltzmann equation by relaxation times, with three-phonon and isotope scattering, and wave-like tunnelling between branches, on forces from r²SCAN", "program": "The DFT code and phono3py 4.13, with our own scripts for the force constants", "known_error": "In our tests near 300 K, some in PBEsol, crystals that were too anharmonic for this method or had imaginary modes came out at 0.3 to 4 times the measured value."}, "notes": ["The crystal is taken as perfectly ordered, and any mixing of its elements on one kind of site, as in a solid solution, would usually lower the conductivity, and greatly if their masses differ widely.", "An element's sites are numbered in the order in which the structure lists them.", "Wavevectors q are in the reciprocal axes of the conventional cell.", "The remaining notes are on the crystal's structure and ground state.", "The gap of a halide in r²SCAN is typically 25 to 35% too narrow, by our tests."], "caution": "Some of these results are doubtful; see the notes after them.", "values": {"conductivity_W_per_m_K": null}, "structure": {"cell": {"a": 9.854, "b": 7.479, "c": 4.677, "beta": 109.62}, "sites": [["Sr", "4i", 0.336, 0, 0.644], ["Ge", "2a", 0, 0, 0], ["F", "4i", 0.111, 0, 0.7727], ["F", "4i", 0.4069, 0, 0.1931], ["F", "8j", 0.1172, 0.1695, 0.242]], "relaxed_in": "r²SCAN", "starting_structure": "a calculated one from the Alexandria database"}, "ground_state": {"method": "r²SCAN", "program": "dft", "energy_above_hull_meV_per_atom": 22, "magnetic_order": "none"}, "notes_on_the_results": {"notes": ["The conductivity isn't settled, since the fitted force constants give imaginary phonons, among them one of 22i cm⁻¹ at q = (0, 0, 1/2) (in the Brillouin zone of C2/m), with 100% of its kinetic energy on F (52% on F1 and 44% on F3), so the crystal may be unstable at 0 K in this method, though the error from the fit or the k-points can be as large in a soft mode.", "With the imaginary modes simply left out, phono3py gives 1.5 W/(m K) at 600 K, as a mean over directions, with principal values from 1.2 to 1.9. That is by relaxation times and tunnelling, and without four-phonon scattering. It may be far off, and counts as no value. In our test in DFT, five real crystals with modes of up to 110i cm⁻¹ came out at 0.3 to 1.9 times their measured conductivities.", "Its harmonic spectrum, by frozen waves, leaves it unsettled whether any mode is imaginary. The lowest came out at 14i cm⁻¹ at q = (0, 0, 1/2)."]}, "run_times": {"this_property": ["Drawing of randomly displaced supercells: 2 s on 4 vCPUs (AMD EPYC).", "r²SCAN single point, 96 runs: from 7 s (33 atoms, 4 k-points) to 20 s (44 atoms, 2×2×2 k-mesh) on 4 vCPUs (AMD EPYC), summing to 21 min.", "r²SCAN single point, 36 runs (55 atoms): from 6 s to 15 s (both of those: 2×2×2 k-mesh) on 16 vCPUs, summing to 5.0 min.", "r²SCAN DFPT permittivity and Born charges with their ground state (11 atoms, 60 k-points, further k-points of its own for the field's response): 11 s on 16 vCPUs (AMD EPYC).", "phono3py, harmonic phonons, after a fit of force constants to given forces (11 atoms, 770 q-points): 54 s on 16 vCPUs (AMD EPYC).", "phono3py, phonon Boltzmann transport by relaxation times with three-phonon scattering, after a fit of force constants to given forces (11 atoms, 770 q-points): 3.1 min on 16 vCPUs (Intel Xeon).", "Together these used 3.9 vCPU-hours."]}}